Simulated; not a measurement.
{"formula": "KTa(PO4)2", "space_group": "P-3", "property": "band gap", "method": {"name": "HSE06, without phonons or spin–orbit coupling, but for the values that name the coupling", "program": "dft"}, "notes": ["The change that spin–orbit coupling makes to the gap is from HSE06 made self-consistent with it."], "structure": {"cell": {"a": 5.023, "c": 8.233}, "sites": [["K", "1a", 0, 0, 0], ["Ta", "1b", 0, 0, 0.5], ["P", "2d", "1/3", "2/3", 0.2857], ["O", "2d", "1/3", "2/3", 0.1065], ["O", "6g", 0.0926, 0.3517, 0.36]], "relaxed_in": "r²SCAN", "starting_structure": "a calculated one from the Open Quantum Materials Database"}, "values": {"band_gap_eV": 5.36, "gap_type": "indirect", "valence_top_at": "A", "conduction_bottom_at": "L", "least_direct_gap_eV": 5.44, "least_direct_gap_at": "L", "band_gap_with_spin_orbit_eV": 5.28, "least_direct_gap_with_spin_orbit_eV": 5.31}, "ground_state": {"method": "r²SCAN", "program": "dft", "energy_above_hull_meV_per_atom": 0, "band_gap_eV": 4.2, "band_gap_with_spin_orbit_eV": 4.12, "magnetic_order": "none"}, "notes_on_the_results": {"on_the_method": {"known_error": "In our tests on 35 oxides of early transition metals to which it gave over 4 eV, HSE06's gap was always wider than the measured one, mostly an edge of absorption, by 1.0 eV on average."}}, "run_times": {"this_property": ["HSE06 single point with band energies (12 atoms, 36 k-points, bands at 3 k-points): 12 s on 16 vCPUs (AMD EPYC).", "HSE06 single point (12 atoms, 32 k-points): 6 s on 16 vCPUs (Intel Xeon).", "HSE06+SOC single point (12 atoms, 32 k-points): 65 s on 16 vCPUs (Intel Xeon).", "Together these used 22 vCPU-minutes."]}}